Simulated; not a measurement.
{"formula": "AuInS", "space_group": "P2_1/c", "property": "point defect", "of": {"defect": "interstitial H"}, "method": {"name": "DD-RSH-CAM supercell at one k-point, with the atoms held where r²SCAN left them after a search in PBEsol, and corrected for its size", "program": "VASP 6.6.1, with our DFT code for the band gap and the permittivities, and pydefect 0.10.1 for the correction", "known_error": "Hydrogen's levels were 0.13 eV from measured ones on average in eight semiconductors."}, "notes": ["Charges from +1 to −1 were calculated, in a supercell of 48 atoms whose images lie 9.9 Å apart. There, at one mean-value k-point, away from Γ, VASP relaxed twelve defect structures with PBEsol, and then, with r²SCAN, the best at each charge that the defect held. A relaxation stops, often at its first step in the second functional, once it is predicted to gain under 4 meV more in the first or 8 meV in the second, and that gain is counted. One that runs out of steps may have up to 50 meV left. The size correction (after Kumagai and Oba) uses a static permittivity of 12 to 25 by axis.", "VASP then ran DD-RSH-CAM on three of the defect's structures and on the perfect cell, with the atoms held. Those are the states that were stable in r²SCAN or might become so, and the hybrid hasn't tested any other charge. The valence-band top is the perfect cell's highest level, moved by r²SCAN's step from its k-point to the true top, and the gap of 1.3 eV is DD-RSH-CAM's by our DFT code. These values leave out spin–orbit coupling, which hardly changes the ground state's gap. DD-RSH-CAM's share of exact exchange falls from 100% at short range to 8% at long range, which is the inverse of the crystal's electronic permittivity, and is half way between at 0.4 Å. Where a band edge is made of d levels whose shell isn't full, DD-RSH-CAM's gap can be far too wide: by 1 to 3 eV in the monoxides from MnO to NiO (Liu et al., 2020, J. Phys.: Condens. Matter 32, 015502). In our tests it is 0.7 eV too wide in TiO₂, whose shell is empty, and in LiCoO₂, whose cobalt has no moment, it is 6.5 eV where HSE06 gives 4.2.", "Only its likeliest places were calculated, so a lower one may have been missed. Only the nearest neighbours are listed, so longer bonds may be left out.", "The remaining notes are on the crystal's structure and ground state.", "The gap in r²SCAN is typically 20 to 30% too narrow, by our tests."], "caution": "Some of these results are doubtful; see the notes after them.", "values": {"host_band_gap_eV": 1.31, "stable_charges": [1, 0, -1], "transition_levels": [{"charges": "+1/0", "above_valence_band_eV": 1.29, "below_conduction_band_eV": 0.02, "kind": "shallow donor"}, {"charges": "0/-1", "above_valence_band_eV": 1.3, "below_conduction_band_eV": 0.0}]}, "structure": {"cell": {"a": 6.608, "b": 6.419, "c": 7.206, "beta": 114.58}, "sites": [["Au", "4e", 0.2342, 0.2417, 0.2561], ["In", "4e", 0.3674, 0.6139, 0.1963], ["S", "4e", 0.1397, 0.6263, 0.8017]], "relaxed_in": "r²SCAN", "starting_structure": "a calculated one from the Alexandria database"}, "ground_state": {"method": "r²SCAN", "program": "our DFT code", "energy_above_hull_meV_per_atom": 42, "magnetic_order": "none"}, "notes_on_the_results": {"notes": ["As the Fermi level rises through the gap, the defect's charge goes from +1 to 0, then −1. (+1/0) is shallow: no deeper state of its electron was found, and a hydrogen-like model with a calculated band mass of 0.41 free-electron masses binds it by roughly 0.018 eV. (0/−1) lies 1.30 eV above the valence-band top and 0.00 eV below the conduction-band bottom.", "Counting from the valence-band top, the study from r²SCAN's energies, in HSE06's gap of 1.4 eV, has (+1/−1) at 1.27 eV. That puts (+1/−1) 0.12 eV below HSE06's conduction-band bottom.", "At a charge of +1, it has 1 S at 1.37 Å, and one In atom has moved 0.7 Å away from it. At a charge of −1, it has 2 Au at 1.78 to 1.92 Å.", "A shallow level's depth isn't the hybrid's own, since the model takes its mass and permittivity from the study in r²SCAN. The level (0/−1) lies so near the conduction-band bottom that the charge −1 may not be stable."]}, "run_times": {"this_property": ["Our DFT code, r²SCAN DFPT permittivity and Born charges with their ground state (12 atoms, 90 k-points, 7×7×7 k-mesh for the density and further k-points of its own for the field's response): 1.8 min on 16 vCPUs (AMD EPYC).", "Our DFT code, RPA@r²SCAN dielectric matrix at one q-point with its ground state (12 atoms, 4 k-points, 1,160 empty bands, 150 eV screening cutoff): 1.9 min on 16 vCPUs (Intel Xeon).", "Our DFT code, DD-RSH-CAM single point (12 atoms, 64 k-points): 2.3 min on 16 vCPUs (Intel Xeon).", "Our DFT code, DD-RSH-CAM's screened stand-in single point with band energies (12 atoms, 64 k-points, bands at 7 k-points): 4.5 min on 16 vCPUs (Intel Xeon).", "Our DFT code, r²SCAN single point (12 atoms, 36 k-points): 12 s on 4 vCPUs (Intel Xeon).", "Our DFT code, HSE06 single point with band energies (12 atoms, 64 k-points, bands at 7 k-points): 3.3 min on 16 vCPUs (AMD EPYC).", "Our DFT code, r²SCAN single point with band energies (12 atoms, 80 k-points, bands at 4 k-points): 20 s on 4 vCPUs (Intel Xeon).", "Our DFT code, r²SCAN DFPT Γ-point phonons, permittivity and Born charges with their ground state (12 atoms, 90 k-points, 7×7×7 k-mesh for the density and further k-points of its own for the field's response): 2.1 min on 16 vCPUs (AMD EPYC).", "pydefect, finite-size charge corrections, 14 runs: 2 s each on 4 vCPUs, summing to 28 s.", "Its runs, timed or not, include those on the perfect crystal, and the semilocal search for the defect's structures."]}}